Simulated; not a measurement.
{"formula": "LiCrP2O7", "space_group": "P2_1", "property": "magnetic ordering temperature, exchange couplings and magnons", "method": {"name": "r²SCAN+U (U = 1 eV on Cr) fit to collinear orders' energies, with a classical Monte Carlo", "program": "The DFT code and UppASD 6.0.2", "known_error": "On oxides and fluorides with a U it was mostly too low, and came within a quarter of the measured ordering temperature for 7 of 9 in our first test but only 1 of 11 in a second, where it gave 0.1 to 2 times the measured one, and it was far too high for a ferromagnetic iodide."}, "notes": ["These values belong to the calculated collinear order, which may well not be the real one, and another order would have others.", "The couplings are from the energies of collinear orders, with the relaxed crystal held. 17 runs were made, in cells of up to 44 atoms. The k-meshes have 24 to 40 points.", "The model leaves out anisotropy, which can hold a collinear order against a small gain.", "The Curie–Weiss temperature is much rougher than an ordering temperature, and can have the wrong sign where couplings compete.", "A coupling's neighbours are the number of such pairs that an atom of its first site has, on average.", "With the same couplings, quantum spins S would have mean-field and Curie–Weiss temperatures (S + 1)/S times as large as these classical ones.", "With a U the couplings and magnons may still be too strong. Classical spins order too low, which can hide that in the temperature.", "The remaining notes are on the crystal's structure and ground state.", "In our tests on oxides, the gap in r²SCAN with a U missed measured ones by 0.5 eV on average, and was about as often too wide as too narrow.", "r²SCAN+U can choose the wrong magnetic order, or give one to a crystal that really has none."], "caution": "Some of these results are doubtful; see the notes after them.", "structure": {"cell": {"a": 4.791, "b": 8.01, "c": 6.94, "beta": 108.9}, "sites": [["Li", "2a", 0.1782, 0, 0.1754], ["Cr", "2a", 0.2161, 0.3645, 0.2287], ["P", "2a", 0.2082, 0.0812, 0.5852], ["P", "2a", 0.4021, 0.6847, 0.0219], ["O", "2a", 0.0629, 0.5431, 0.3573], ["O", "2a", 0.1313, 0.1712, 0.3819], ["O", "2a", 0.1854, 0.8291, 0.9776], ["O", "2a", 0.2492, 0.5165, 0.0111], ["O", "2a", 0.3944, 0.9273, 0.5864], ["O", "2a", 0.3952, 0.183, 0.1067], ["O", "2a", 0.4022, 0.2159, 0.7463]], "relaxed_in": "r²SCAN+U (U = 1 eV on Cr)", "starting_structure": "a measured one from the Crystallography Open Database"}, "values": {"curie_temperature_K": null, "mean_field_temperature_K": null, "curie_weiss_temperature_K": 5.2, "model_keeps_the_order": false, "magnon_bandwidth_meV": null, "mean_spins_with_what_they_induce_μB": {"Cr": 3.0}, "chief_couplings": [{"pair": "Cr–Cr", "distance_Å": 4.79, "neighbours": 2, "J_meV": 0.2}, {"pair": "Cr–Cr", "distance_Å": 5.11, "neighbours": 2, "J_meV": -0.03}, {"pair": "Cr–Cr", "distance_Å": 5.57, "neighbours": 2, "J_meV": -0.31}, {"pair": "Cr–Cr", "distance_Å": 6.25, "neighbours": 2, "J_meV": 0.26}, {"pair": "Cr–Cr", "distance_Å": 6.29, "neighbours": 2, "J_meV": 0.53}, {"pair": "Cr–Cr", "distance_Å": 6.94, "neighbours": 2, "J_meV": 0.0}, {"pair": "Cr–Cr", "distance_Å": 7.04, "neighbours": 2, "J_meV": 0.02}]}, "ground_state": {"method": "r²SCAN+U", "program": "dft", "energy_above_hull_meV_per_atom": 0, "magnetic_order": "ferromagnetic", "kind_of_order_is_decided_in_this_method": false}, "notes_on_the_results": {"notes": ["They are fitted to E = −Σ J e·e over pairs of unit vectors, so a positive J favours parallel spins. There are 7 couplings, out to 7.0 Å, which take in those of longer bonds. The fit misses the energies by 0.00 meV per spin, where those energies span 2.3 meV per spin. One of the orders lies 0.28 meV per spin below the calculated order.", "All of one atom's couplings add up to: Cr +1.34 meV.", "Cooled in UppASD, the model ends in another collinear order, 0.28 meV per spin below this order. That gain is 29.7% of the cooled state's energy. In that state the Cr–Cr pairs at 4.79 Å that are parallel in this order have a mean cosine of −1.00, and the Cr–Cr pairs at 5.57 Å that are parallel in this order have a mean cosine of −1.00.", "In a classical Monte Carlo (UppASD) the cooled state orders at 4.8 K, against 7.4 K in mean field. Since that state isn't the collinear order that was calculated, neither of its temperatures is given as a value.", "The remaining notes are on the crystal's structure and ground state.", "The magnetic order is undecided, since the lowest states are too close to rank with confidence.", "The gap depends on the order: in r²SCAN+U and on the same k-points, another state, with opposed spins and no net moment, has a gap that is 0.31 eV wider."]}, "run_times": {"this_property": ["r²SCAN+U single point, 16 runs (spin-polarised): from 15 s (22 atoms, 40 k-points) to 30 s (44 atoms, 24 k-points) on 16 vCPUs (AMD EPYC), summing to 5.7 min.", "r²SCAN+U single point (22 atoms, 40 k-points, spin-polarised): 29 s on 4 vCPUs (AMD EPYC).", "UppASD, classical Heisenberg Monte Carlo temperature scan with the model's ground state (2 spins and 14 couplings per cell, supercells of some thousands of spins): 24 s on 16 vCPUs (Intel Xeon).", "Together these used 1.7 vCPU-hours."]}}